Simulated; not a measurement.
{"formula": "TlSrO2Br", "space_group": "P2_1/m", "property": "spin–orbit splittings at the band edges", "method": {"name": "r²SCAN with spin–orbit coupling", "program": "dft", "known_error": "In our tests on 11 semiconductors with no atom heavier than tellurium, r²SCAN's split-off energies were typically 5% under the measured ones (in Carrier and Wei, arXiv:cond-mat/0403409), while its gaps are usually too narrow, and its spin splittings have had only one test against measurement (Sakano et al., arXiv:1205.3005)."}, "notes": ["The bands, and so the gap, were made self-consistent with spin–orbit coupling, with no atom moved.", "The crystal has an inversion, which with time reversal keeps every level twofold, so no band's spins are split.", "Coordinates of k are in the reciprocal axes of the conventional cell.", "The remaining notes are on the crystal's structure and ground state.", "The gap in r²SCAN+rVV10 is typically 20 to 30% too narrow, by our tests."], "values": {"r²SCAN_gap_without_the_coupling_eV": 2.33, "r²SCAN_gap_with_the_coupling_eV": 2.32, "valence_top_at": "near k = (0.03, 0.44, 0)", "conduction_bottom_at": "Γ", "valence_spin_splitting_meV": 0, "valence_spin_splitting_coefficient_α_eV_Å": 0, "conduction_spin_splitting_meV": 0, "conduction_spin_splitting_coefficient_α_eV_Å": 0}, "structure": {"cell": {"a": 6.817, "b": 4.354, "c": 8.191, "beta": 93.41}, "sites": [["Tl", "2e", 0.0565, 0.25, 0.1452], ["Sr", "2e", 0.2089, 0.25, 0.6097], ["Br", "2e", 0.4603, 0.25, 0.2826], ["O", "2e", 0.0826, 0.25, 0.8958], ["O", "2e", 0.966, 0.25, 0.377]], "relaxed_in": "r²SCAN+rVV10", "starting_structure": "a calculated one from the Alexandria database"}, "ground_state": {"method": "r²SCAN+rVV10", "program": "dft", "energy_above_hull_meV_per_atom": 75, "magnetic_order": "none"}, "notes_on_the_results": {"notes": ["Without the coupling, neither edge is a threefold level that lies clear of the other bands, so no split-off energy is given."]}, "run_times": {"this_property": ["r²SCAN single point, 2 runs (10 atoms): 12 s (48 k-points) and 23 s (168 k-points) on 4 vCPUs (Intel Xeon).", "r²SCAN single point with band energies (10 atoms, 48 k-points, bands at 101 k-points): 6 s on 16 vCPUs (AMD EPYC).", "r²SCAN single point with band energies (10 atoms, 48 k-points, bands at 29 k-points): 16 s on 4 vCPUs (Intel Xeon).", "r²SCAN+SOC single point with band energies (10 atoms, 48 k-points, with a search for the band edges over many further k-points): 17 s on 16 vCPUs (Intel Xeon).", "Together these used 9.5 vCPU-minutes."]}}